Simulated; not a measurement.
{"formula": "RbLiMgS2", "space_group": "I-4m2", "property": "refractive index and optical absorption", "method": {"name": "r²SCAN by independent particles, moved to HSE06's gap, without excitons, local fields, phonons or spin–orbit coupling", "program": "dft", "known_error": "In our tests on 54 crystals with direct gaps over 1.2 eV, it missed the refractive index measured below the gap by 3% on average, while Abbe numbers were about a quarter too high, and absorption near the edge was often only half the measured."}, "notes": ["The remaining notes are on the crystal's structure and ground state.", "The gap in r²SCAN is typically 20 to 30% too narrow, by our tests."], "values": {"refractive_index_at_long_wavelengths": 1.91, "electronic_permittivity": 3.65, "refractive_index_at_589_nm": 1.96, "refractive_index_at_589_nm_by_polarisation": {"across c": 1.97, "along c": 1.95}, "birefringence_at_long_wavelengths": 0.018, "birefringence_at_589_nm": 0.019, "abbe_number": 24, "onset_of_direct_absorption_at_1_per_μm_eV": 4.44, "onset_above_band_gap_eV": 0.21, "onset_of_direct_absorption_at_10_per_μm_eV": 5.35, "direct_absorption_at_589_nm_per_μm": 0, "efficiency_of_an_ideal_solar_cell_0.5_μm_thick_by_direct_absorption_percent": 0.0}, "structure": {"cell": {"a": 4.134, "c": 13.667}, "sites": [["Rb", "2a", 0, 0, 0], ["Li", "2c", 0, 0.5, 0.25], ["Mg", "2d", 0, 0.5, 0.75], ["S", "4e", 0, 0, 0.3465]], "relaxed_in": "r²SCAN", "starting_structure": "a calculated one, made by putting other elements into a structure from the Materials Project or the Crystallography Open Database and relaxing it with the learned potential PET-OMat"}, "ground_state": {"method": "r²SCAN", "program": "dft", "energy_above_hull_meV_per_atom": 0, "magnetic_order": "none"}, "notes_on_the_results": {"notes": ["Every transition is moved up by 0.37 eV, which makes the least direct gap 4.41 eV, as in HSE06. The band gap in HSE06 is 4.23 eV, and without phonons nothing is absorbed between the two.", "The transition across r²SCAN's least direct gap, at Γ, is allowed: its Kane energy 2|p|²/m is 5.38 eV, as a mean over polarisations (8.1 across c and 0.00 along c). That is summed over the 2 transitions within about 0.03 eV of the lowest. Another strong transition lies only 0.06 eV higher, and isn't counted.", "The polarisations' onsets lie close together: their spread, from where one reaches 1 per μm to where all do, is 0.04 eV.", "Up to 11 eV, the mean ε₂, smoothed by 0.1 eV, has peaks of 8.6 at 6.6 eV and 6.4 at 8.9 eV.", "The onsets share the error of HSE06's gap. In our tests on crystals other than halides to which it gave 4 to 6 eV, HSE06 missed 14 measured band gaps by 0.4 eV on average, nearly always too narrow, and 28 edges of absorption by as much, either way."]}, "run_times": {"this_property": ["HSE06 single point with band energies (5 atoms, 75 k-points, bands at 3 k-points): 6 s on 16 vCPUs (AMD EPYC).", "r²SCAN single point with independent-particle optics (5 atoms, 147 k-points, 40 bands, k·p interpolation between the k-points): 26 s on 4 vCPUs (Intel Xeon).", "r²SCAN single point with independent-particle optics (5 atoms, 147 k-points, 1 k-point for the optics, 12 empty bands): 10 s on 4 vCPUs (Intel Xeon).", "Together these used 4.0 vCPU-minutes."]}}